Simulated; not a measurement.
{"formula": "LaAl2Ge2", "space_group": "I4/mmm", "property": "relaxed structure and formation energy", "method": {"name": "r²SCAN", "program": "dft", "known_error": "On alloys and other crystals with few anions or none in our tests, it missed measured formation enthalpies by 0.05 eV per atom and volumes by 1.5% on average. Its competing phases and elements may have used any of our builds. Put on one zero, their energies agreed within 0.13 meV per atom in nine of ten, but about one magnetic run in fifty ended in another state."}, "notes": ["A learned potential took the relaxation's first steps, and DFT finished it. No distortion of lower symmetry was looked for, except any that an order of spins or orbitals brings, so the crystal may be unstable against one.", "The hull is built from a list of measured and predicted phases of these elements, in the same method. Most of those were relaxed by a learned potential and then loosely by DFT, which in a few left the potential's cell as it was.", "The states at the Fermi level are averaged over about 0.1 eV.", "The formation energy is relative to double hcp La, fcc Al and diamond Ge."], "structure": {"cell": {"a": 4.101, "c": 12.254}, "sites": [["La", "2a", 0, 0, 0], ["Al", "4d", 0, 0.5, 0.25], ["Ge", "4e", 0, 0, 0.3784]], "relaxed_in": "r²SCAN", "before_relaxation": {"source": "a calculated one from the Alexandria database", "space_group": "I4/mmm", "cell": {"a": 4.165, "c": 11.944}, "sites": [["La", "2a", 0, 0, 0], ["Al", "4d", 0, 0.5, 0.25], ["Ge", "4e", 0, 0, 0.3828]]}}, "values": {"formation_energy_eV_per_atom": -0.45, "energy_above_hull_meV_per_atom": 99, "cohesive_energy_eV_per_atom": 4.22, "band_gap_eV": 0.0, "states_at_fermi_level_per_eV_per_atom": 0.38, "unenhanced_sommerfeld_coefficient_mJ_per_K2_per_mol_of_atoms": 0.89, "density_g_per_cm3": 5.45, "volume_Å3_per_atom": 20.6, "magnetic_order": "none", "dimensions_of_bonding": 3, "is_polar": false, "nearest_neighbours_Å": {"Al–Ge": 2.58, "La–Ge": 3.26}, "neighbours": {"La": "8 Ge at 3.26 Å and 8 Al at 3.69 Å", "Al": "4 Ge at 2.58 Å, 4 Al at 2.90 Å and 4 La at 3.69 Å", "Ge": "4 Al at 2.58 Å, 1 Ge at 2.98 Å and 4 La at 3.26 Å"}, "lowest_mixture_of_other_formulas": [{"formula": "La3Al4Ge6", "space_group": "P-3m1", "share_of_atoms": 0.867, "formation_energy_eV_per_atom": -0.595, "structure_is_by_analogy": true}, {"formula": "Al", "share_of_atoms": 0.133}], "energy_above_that_mixture_meV_per_atom": 66}, "measured": ["Measured on LaAl2Ge2 (P-3m1): Sommerfeld coefficient 1 mJ/(K² mol of atoms) (below about 8 K, from the heat capacity).", "Measured on LaAl2Ge2 (P-3m1): band gap 0 eV (a metal, no gap).", "Measured on LaAl2Ge2 (P-3m1): volume 22.43 Å³/atom (diffraction)."], "notes_on_the_results": {"notes": ["The crystal lies 99 meV per atom above another structure of this formula, a measured one (COD 1537015) in space group P-3m1. That structure has a formation energy of −0.549 eV per atom and 22.5 Å³ per atom, and is listed with 5 atoms in its primitive cell. On its own mesh of k-points, that structure's gap is zero in r²SCAN.", "No lower state came from starting with parallel or opposed spins."]}, "run_times": {"relaxation_and_ground_state": ["The learned potential PET-MAD, first guess at the structure, which DFT may not use (5 atoms): 12 s on 4 vCPUs (Intel Xeon).", "r²SCAN single point, 7 runs: from 8 s (5 atoms, 288 k-points, light settings) to 21 s (10 atoms, 144 k-points, spin-polarised, light settings) on 4 vCPUs (Intel Xeon), summing to 88 s.", "r²SCAN single point (10 atoms, 144 k-points, spin-polarised, light settings): 6 s on 16 vCPUs (Intel Xeon).", "r²SCAN relaxation, 2 runs (5 atoms, 5 steps): 13 s (400 k-points) and 17 s (864 k-points) on 4 vCPUs (Intel Xeon).", "r²SCAN single point with band energies (5 atoms, 512 k-points, bands at 187 k-points): 15 s on 4 vCPUs (Intel Xeon).", "Together these used 11 vCPU-minutes."]}}